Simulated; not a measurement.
{"formula": "Cu5Se2S2", "space_group": "Cm", "property": "electric field gradients and quadrupole couplings", "method": {"name": "r²SCAN", "program": "dft", "known_error": "In our tests on 74 crystals, 83 quadrupole couplings of various elements lay typically 10% from the measured ones, and within 25% four times in five, though small ones can be far off."}, "notes": ["The gradients are for atoms at rest. Vzz is the tensor's principal value of largest size. A coupling is the size of eQVzz/h, for the isotope's tabulated quadrupole moment Q (Stone, IAEA, INDC(NDS)-0833, 2021). A site's number counts its element's sites in the structure's order."], "caution": "Some of these results are doubtful; see the notes after them.", "values": {"sites": {"Cu1": {"Vzz_1e21_V_per_m2": 2.42, "asymmetry": 0.11, "Vzz_axis": "towards a neighbouring S", "isotope": "63Cu", "quadrupole_coupling_size_MHz": 12.9, "highest_NQR_line_MHz": 6.45}, "Cu2": {"Vzz_1e21_V_per_m2": 2.05, "asymmetry": 0.31, "Vzz_axis": "towards a neighbouring S", "isotope": "63Cu", "quadrupole_coupling_size_MHz": 10.9, "highest_NQR_line_MHz": 5.55}, "Cu3": {"Vzz_1e21_V_per_m2": 1.11, "asymmetry": 0.91, "Vzz_axis": "at 84° to its shortest bond (to S)", "isotope": "63Cu", "quadrupole_coupling_size_MHz": 5.91, "highest_NQR_line_MHz": 3.34}, "Cu4": {"Vzz_1e21_V_per_m2": -1.88, "asymmetry": 0.58, "Vzz_axis": "at 85° to its shortest bond (to S)", "isotope": "63Cu", "quadrupole_coupling_size_MHz": 10.0, "highest_NQR_line_MHz": 5.28}, "Cu5": {"Vzz_1e21_V_per_m2": -1.97, "asymmetry": 0.99, "isotope": "63Cu", "quadrupole_coupling_size_MHz": 10.5, "highest_NQR_line_MHz": 6.04}, "Cu6": {"Vzz_1e21_V_per_m2": 1.77, "asymmetry": 0.83, "Vzz_axis": "at 84° to its shortest bond (to S)", "isotope": "63Cu", "quadrupole_coupling_size_MHz": 9.41, "highest_NQR_line_MHz": 5.22}, "Se1": {"Vzz_1e21_V_per_m2": -11.2, "asymmetry": 0.43}, "Se2": {"Vzz_1e21_V_per_m2": -12.2, "asymmetry": 0.14}, "S1": {"Vzz_1e21_V_per_m2": -2.19, "asymmetry": 0.03, "isotope": "33S", "quadrupole_coupling_size_MHz": 3.67, "highest_NQR_line_MHz": 1.84}, "S2": {"Vzz_1e21_V_per_m2": -4.5, "asymmetry": 0.62, "isotope": "33S", "quadrupole_coupling_size_MHz": 7.55, "highest_NQR_line_MHz": 4.01}, "S3": {"Vzz_1e21_V_per_m2": 6.52, "asymmetry": 0.5, "isotope": "33S", "quadrupole_coupling_size_MHz": 10.9, "highest_NQR_line_MHz": 5.7}}}, "structure": {"cell": {"a": 8.151, "b": 17.369, "c": 5.881, "beta": 133.13}, "sites": [["Cu", "2a", 0, 0, 0], ["Cu", "2a", 0.208, 0, 0.7762], ["Cu", "4b", 0.1027, 0.1968, 1.0379], ["Cu", "4b", 0.1226, 0.1835, 0.5138], ["Cu", "4b", 0.2445, 0.3805, 0.2983], ["Cu", "4b", 0.4403, 0.1217, 0.5416], ["Se", "4b", 0.3412, 0.3819, 0.9925], ["Se", "4b", 0.3572, 0.1223, 1.0297], ["S", "2a", 0.3148, 0, 0.5063], ["S", "2a", 0.8454, 0, 0.5137], ["S", "4b", 0.3732, 0.2547, 0.5304]], "relaxed_in": "r²SCAN", "starting_structure": "a calculated one from the Alexandria database"}, "ground_state": {"method": "r²SCAN", "program": "dft", "energy_above_hull_meV_per_atom": 85, "magnetic_order": "none"}, "notes_on_the_results": {"notes": ["By Löwdin's projections, Cu1's d orbitals hold 9.61 electrons, and dxy + dx²−y² − (dxz + dyz)/2 − dz² is +0.22, with z along the axis of Vzz; Cu2's d orbitals hold 9.63 electrons, and dxy + dx²−y² − (dxz + dyz)/2 − dz² is +0.07, with z along the axis of Vzz; Cu5's d orbitals hold 9.68 electrons, and dxy + dx²−y² − (dxz + dyz)/2 − dz² is +0.02, with z along the axis of Vzz. These counts move charge from anions to cations, so they compare only between sites with like neighbours, and to about 0.03 electron. A positive imbalance makes Vzz more positive, but uneven p orbitals, which aren't counted, often outweigh it.", "At Se1, Se2, S1, S2 and S3, a coarser mesh of k-points may change the gradient by up to a quarter, or by 0.04 × 10²¹ V/m² where it is small.", "Where the asymmetry is near 1, Vzz's sign and axis say little.", "The remaining notes are on the crystal's structure and ground state.", "The crystal's relaxation moved far from the starting structure."]}, "run_times": {"this_property": ["r²SCAN single point with electric field gradients, 2 runs (18 atoms): 37 s (288 k-points) and 52 s (648 k-points) on 16 vCPUs (AMD EPYC).", "r²SCAN single point (18 atoms, 288 k-points): 37 s on 16 vCPUs (AMD EPYC).", "Together these used 34 vCPU-minutes."]}}